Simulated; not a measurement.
{"formula": "KSr2AcSe4", "space_group": "P2/m", "property": "spin–orbit splittings at the band edges", "method": {"name": "r²SCAN with spin–orbit coupling", "program": "dft", "known_error": "In our tests on 11 semiconductors with no atom heavier than tellurium, r²SCAN's split-off energies were typically 5% under the measured ones (in Carrier and Wei, arXiv:cond-mat/0403409), while its gaps are usually too narrow, and its spin splittings have had only one test against measurement (Sakano et al., arXiv:1205.3005)."}, "notes": ["The bands, and so the gap, were made self-consistent with spin–orbit coupling, with no atom moved.", "The crystal has an inversion, which with time reversal keeps every level twofold, so no band's spins are split.", "The remaining notes are on the crystal's structure and ground state.", "The gap in r²SCAN+rVV10 is typically 20 to 30% too narrow, by our tests.", "With spin–orbit coupling a gap in r²SCAN+rVV10 is usually too narrow, so it needn't be nearer the real one than the gap without."], "structure": {"cell": {"a": 7.709, "b": 4.484, "c": 7.722, "beta": 108.71}, "sites": [["K", "1a", 0, 0, 0], ["Sr", "1e", 0.5, 0.5, 0], ["Sr", "1g", 0.5, 0, 0.5], ["Ac", "1f", 0, 0.5, 0.5], ["Se", "2m", 0.2511, 0, 0.743], ["Se", "2n", 0.2599, 0.5, 0.2654]], "relaxed_in": "r²SCAN+rVV10", "starting_structure": "a calculated one from the Alexandria database"}, "values": {"r²SCAN_gap_without_the_coupling_eV": 1.94, "r²SCAN_gap_with_the_coupling_eV": 1.84, "valence_top_at": "Γ", "conduction_bottom_at": "Γ", "valence_split_off_energy_eV": 0.32, "valence_spin_splitting_meV": 0, "valence_spin_splitting_coefficient_α_eV_Å": 0, "conduction_spin_splitting_meV": 0, "conduction_spin_splitting_coefficient_α_eV_Å": 0}, "ground_state": {"method": "r²SCAN+rVV10", "program": "dft", "energy_above_hull_meV_per_atom": 38, "magnetic_order": "none"}, "notes_on_the_results": {"notes": ["Without the coupling, the valence edge at Γ has three levels within 227 meV. With it, the second pair of levels there lies 133 meV lower than the first, and the third 440 meV lower. That fits one threefold level which the crystal field has split, with a split-off energy of 323 meV, though the levels' orbitals weren't examined.", "Without the coupling, the conduction edge isn't a threefold level that lies clear of the other bands, so it gets no split-off energy."]}, "run_times": {"this_property": ["r²SCAN single point, 2 runs (8 atoms): 11 s (36 k-points) and 27 s (144 k-points) on 4 vCPUs (Intel Xeon).", "r²SCAN single point with band energies, 2 runs (8 atoms, 36 k-points): 16 s (bands at 5 k-points) and 37 s (bands at 94 k-points) on 4 vCPUs (Intel Xeon).", "r²SCAN+SOC single point with band energies (8 atoms, 36 k-points, with a search for the band edges over many further k-points): 4.1 min on 16 vCPUs (Intel Xeon).", "Together these used 71 vCPU-minutes."]}}